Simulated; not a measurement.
{"formula": "HgBeS2", "space_group": "Pmn2_1", "property": "relaxed structure and formation energy", "method": {"name": "r²SCAN", "program": "dft", "known_error": "On compounds other than oxides and halides in our tests, it missed measured formation enthalpies by 0.06 eV per atom and volumes by 1.6% on average. Its competing phases and elements may have used any of our builds. Put on one zero, their energies agreed within 0.13 meV per atom in nine of ten, but about one magnetic run in fifty ended in another state."}, "notes": ["A learned potential took the relaxation's first steps, and DFT finished it. No distortion of lower symmetry was looked for, except any that an order of spins or orbitals brings, so the crystal may be unstable against one.", "The values with spin–orbit coupling rest on a further run, with no atom moved. All the others leave it out.", "The hull is built from a list of measured and predicted phases of these elements, in the same method. Most of those were relaxed by a learned potential and then loosely by DFT, which in a few left the potential's cell as it was.", "A label such as S1 counts that element's sites, in the structure's order.", "The formation energy is relative to solid Hg, hcp Be and orthorhombic S₈.", "Our list of phases has no other structure of this formula, so none was compared.", "The gap in r²SCAN is typically 20 to 30% too narrow, by our tests."], "values": {"formation_energy_eV_per_atom": -0.647, "energy_above_hull_meV_per_atom": 84, "cohesive_energy_eV_per_atom": 3.19, "band_gap_eV": 1.4, "gap_is_direct": false, "least_direct_gap_eV": 1.46, "density_g_per_cm3": 5.9, "volume_Å3_per_atom": 19.26, "magnetic_order": "none", "formation_energy_with_spin_orbit_eV_per_atom": -0.656, "band_gap_with_spin_orbit_eV": 1.4, "least_direct_gap_with_spin_orbit_eV": 1.46, "dimensions_of_bonding": 3, "is_polar": true, "nearest_neighbours_Å": {"Be–S": 2.08, "Hg–S": 2.51}, "neighbours": {"Hg": "4 S (1 at 2.51, 1 at 2.54 and 2 at 2.56 Å) [HgS₄ tetrahedron, angles 93 to 123°]", "Be": "4 S (1 at 2.08, 1 at 2.13 and 2 at 2.20 Å) [BeS₄ tetrahedron, angles 107 to 115°]", "S1": "3 Be (1 at 2.13 and 2 at 2.20 Å) and 1 Hg at 2.51 Å", "S2": "1 Be at 2.08 Å and 3 Hg (1 at 2.54 and 2 at 2.56 Å)"}, "shortest_distances_of_other_pairs_Å": {"Hg–Be": 3.53, "Be–Be": 3.67, "Hg–Hg": 3.71}, "lowest_mixture_of_other_formulas": [{"formula": "BeS", "space_group": "F-43m", "share_of_atoms": 0.5, "formation_energy_eV_per_atom": -1.222, "structure_is_from": "the Materials Project"}, {"formula": "HgS", "space_group": "P3_221", "share_of_atoms": 0.5, "formation_energy_eV_per_atom": -0.24, "structure_is_from": "the Materials Project"}], "energy_above_that_mixture_meV_per_atom": 84}, "structure": {"cell": {"a": 3.707, "b": 7.731, "c": 5.376}, "sites": [["Hg", "2a", 0, 0.1528, 0], ["Be", "2a", 0, 0.6089, 0.0094], ["S", "2a", 0, 0.4153, 0.7267], ["S", "2a", 0, 0.8467, 0.8293]], "relaxed_in": "r²SCAN", "before_relaxation": {"source": "a calculated one from the Alexandria database", "space_group": "Pmn2_1", "cell": {"a": 3.74, "b": 7.773, "c": 5.418}, "sites": [["Hg", "2a", 0, 0.1534, 0], ["Be", "2a", 0, 0.6074, 0.0058], ["S", "2a", 0, 0.4161, 0.7212], ["S", "2a", 0, 0.8451, 0.8275]]}}, "notes_on_the_results": {"notes": ["Through its 4 S, Hg shares corners with 6 Hg (Hg–S–Hg 93 to 104°) and 6 Be. Through its 4 S, Be shares corners with 6 Hg and 6 Be (Be–S–Be 115 to 116°).", "No moments survive from a start with parallel spins.", "The band gap is indirect, from the zone-boundary point k = (0, 0.5, 0) to Γ. The least direct gap lies at Γ. Here k is in the reciprocal axes of the conventional cell."]}, "run_times": {"relaxation_and_ground_state": ["The learned potential PET-MAD, first guess at the structure, which DFT may not use (8 atoms): 11 s on 4 vCPUs (AMD EPYC).", "r²SCAN single point, 3 runs (8 atoms): from 6 s (36 k-points) to 11 s (240 k-points) on 4 vCPUs (AMD EPYC), summing to 27 s.", "r²SCAN relaxation (8 atoms, 60 k-points, 5 steps): 9 s on 4 vCPUs (AMD EPYC).", "r²SCAN single point with band energies, 2 runs (8 atoms, 60 k-points): 7 s (bands at 8 k-points) and 11 s (bands at 87 k-points) on 4 vCPUs (AMD EPYC).", "r²SCAN+SOC single point with band energies (8 atoms, 36 k-points, bands at 13 k-points): 14 s on 4 vCPUs (AMD EPYC).", "Together these used 5.3 vCPU-minutes."]}}